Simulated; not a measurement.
{"formula": "C10H12Cl2CuO6", "space_group": "C2/c", "property": "relaxed structure and formation energy", "method": {"name": "r²SCAN+rVV10", "program": "dft", "known_error": "On molecular and organic crystals with hydrogen in our tests, none with a Hubbard U, it put 14 formation energies 0.1 eV per atom below their measured enthalpies, and made volumes 5% too small, on average. Its competing phases and elements may have used one too. Put on one zero, their energies agreed within 0.13 meV per atom in nine of ten, but about one magnetic run in fifty ended in another state."}, "notes": ["The hull is built from a list of measured and predicted phases of these elements, in the same method. Most of those were relaxed by a learned potential and then loosely by DFT, which in a few left the potential's cell as it was.", "In our tests the cohesive energies of 22 transition metals missed by 0.4 eV per atom on average, and a compound carries its elements' errors in proportion.", "The formation energy leaves out zero-point energy, which matters with so much hydrogen.", "An organic compound can lie far above the hull and still keep, since its bonds change only over high barriers.", "The groups are judged by their atoms' distances, and leave out bonds to metals.", "A label such as H1 counts that element's sites, in the structure's order.", "The formation energy is relative to fcc Cu, H₂ molecules, graphite, O₂ molecules and Cl₂ molecules.", "Our list of phases has no other structure of this formula, so none was compared.", "r²SCAN binds monovalent Cu in oxides too weakly against divalent Cu and the metal, by about 0.1 eV for each Cu atom in our test against measurement. So it makes Cu₂O unstable against CuO and Cu, though the real one is stable. r²SCAN binds monovalent Cu in halides too weakly against divalent Cu and the metal, by 0.3 to 0.5 eV for each Cu atom in our tests against measurement. So it makes the real CuCl, CuBr and CuI unstable, and halides with less Cu too stable.", "Its gap is called direct or indirect in the zone of the magnetic cell, which is twice as large as the crystal's primitive cell and folds its bands.", "Without a U, the gap in r²SCAN+rVV10 of a compound with moments on an open d shell can be several times too narrow.", "r²SCAN+rVV10 can choose the wrong magnetic order, or give one to a crystal that really has none."], "structure": {"cell": {"a": 17.075, "b": 7.626, "c": 9.987, "beta": 108.81}, "sites": [["Cu", "4e", 0, 0.057, 0.25], ["H", "8f", 0.098, 0.0835, 0.0753], ["H", "8f", 0.129, 0.2166, 0.6567], ["H", "8f", 0.1948, 0.113, 0.8109], ["H", "8f", 0.2026, 0.0772, 0.5094], ["H", "8f", 0.2258, 0.3072, 0.3506], ["H", "8f", 0.2672, 0.0392, 0.1576], ["C", "8f", 0.0303, 0.2861, 0.8244], ["C", "8f", 0.0305, 0.3972, 0.3246], ["C", "8f", 0.0603, 0.4439, 0.8913], ["C", "8f", 0.1668, 0.0998, 0.6964], ["C", "8f", 0.2316, 0.0814, 0.6241], ["O", "8f", 0.0502, 0.1358, 0.8794], ["O", "8f", 0.05, 0.2483, 0.3799], ["O", "8f", 0.115, 0.0524, 0.1752], ["Cl", "8f", 0.1307, 0.4424, 0.0589]], "relaxed_in": "r²SCAN+rVV10", "before_relaxation": {"source": "a measured one from the Crystallography Open Database", "space_group": "C2/c", "cell": {"a": 17.843, "b": 7.65, "c": 10.3, "beta": 107.9}, "sites": [["Cu", "4e", 0, 0.0465, 0.25], ["H", "8f", 0.09, 0.09, 0.087], ["H", "8f", 0.1473, 0.1864, 0.6782], ["H", "8f", 0.1952, 0.0577, 0.7911], ["H", "8f", 0.1998, 0.0615, 0.525], ["H", "8f", 0.2335, 0.3695, 0.3475], ["H", "8f", 0.2472, 0.0698, 0.1372], ["C", "8f", 0.0302, 0.2967, 0.8221], ["C", "8f", 0.0301, 0.3887, 0.3225], ["C", "8f", 0.0579, 0.4537, 0.8849], ["C", "8f", 0.1678, 0.0683, 0.6943], ["C", "8f", 0.2252, 0.0457, 0.621], ["O", "8f", 0.0505, 0.1477, 0.8727], ["O", "8f", 0.0495, 0.2404, 0.3737], ["O", "8f", 0.1047, 0.0459, 0.1619], ["Cl", "8f", 0.1253, 0.453, 0.0459]]}}, "values": {"formation_energy_eV_per_atom": -0.44, "energy_above_hull_meV_per_atom": 262, "cohesive_energy_eV_per_atom": 4.6, "band_gap_eV": 0.93, "gap_is_direct": true, "least_direct_gap_eV": 0.93, "density_g_per_cm3": 1.96, "volume_Å3_per_atom": 9.93, "magnetic_order": "antiferromagnetic", "kind_of_order_is_decided_in_this_method": true, "net_moment_μB_per_formula_unit": 0.0, "covalent_groups_of_non_metals_per_formula_unit": {"C2H6O": 2, "C6Cl2O4": 1}, "dimensions_of_bonding": 1, "is_polar": false, "nearest_neighbours_Å": {"H–O": 0.97, "H–C": 1.09, "C–O": 1.26, "C–C": 1.39, "C–Cl": 1.72, "Cu–O": 1.96}, "neighbours": {"Cu": "6 O (4 at 1.96 and 2 at 2.32 Å) [CuO₆ octahedron, uneven bonds, angles 83 to 97°]", "H1": "1 O at 0.97 Å, facing 1 O at 1.90 Å (O–H···O 172°)", "H2, H3, H4, H5 and H6": "1 C at 1.09 to 1.10 Å", "C1 and C2": "1 O at 1.26 to 1.27 Å and 2 C at 1.39 to 1.52 Å", "C3": "2 C at 1.39 and 1.40 Å (120° apart) and 1 Cl at 1.72 Å", "C4": "2 H at 1.09 and 1.10 Å (108° apart), 1 O at 1.43 Å and 1 C at 1.51 Å (O–C–C 111°)", "C5": "3 H at 1.09 Å and 1 C at 1.51 Å", "O1 and O2": "1 C at 1.26 to 1.27 Å and 1 Cu at 1.96 Å (C–O–Cu 113°)", "O3": "1 H at 0.97 Å, 1 C at 1.43 Å and 1 Cu at 2.32 Å (C–O–Cu 121°)", "Cl": "1 C at 1.72 Å"}, "lowest_mixture_of_other_formulas": [{"formula": "C", "share_of_atoms": 0.317}, {"formula": "(H3O)Cl·3H2O", "space_group": "P2_1", "share_of_atoms": 0.301, "formation_energy_eV_per_atom": -1.045, "structure_is_by_analogy": true}, {"formula": "H2O", "space_group": "R-3", "share_of_atoms": 0.29, "formation_energy_eV_per_atom": -1.067, "structure_is_from": "the Materials Project"}, {"formula": "Cu3Cl4", "space_group": "I-42m", "share_of_atoms": 0.075, "formation_energy_eV_per_atom": -0.725, "structure_is_from": "OQMD"}, {"formula": "CO2", "space_group": "Pa-3", "share_of_atoms": 0.016, "formation_energy_eV_per_atom": -1.384, "structure_is_from": "the Materials Project"}], "energy_above_that_mixture_meV_per_atom": 262}, "measured": ["Measured at an unlisted temperature: a = 17.843 Å, b = 7.650 Å, c = 10.300 Å and β = 107.90° (Juric et al., RSC Adv., 2016; COD 7225647). The relaxed volume is 8.0% smaller. In the measured cell, the relaxed fractional coordinates put every atom but H within 0.30 Å of its measured place, and every H within 0.50 Å. A measured place of H is often rough, above all where it was found with X-rays, which hardly see H and put it too near the atom that it is bonded to."], "notes_on_the_results": {"notes": ["DFT reaches this structure both by itself and after a learned potential has taken the relaxation's first steps. No distortion of lower symmetry was looked for, except any that an order of spins or orbitals brings, so the crystal may be unstable against one.", "Its volume ends 8% smaller than in the measured structure from which it began. The calculation leaves out thermal and zero-point expansion.", "The strongest bonds, judged by their lengths, form chains, and the shortest contact between those is H–O at 1.90 Å. Between atoms other than H it is O–O at 2.87 Å."]}, "run_times": {"relaxation_and_ground_state": ["The learned potential PET-MAD, first guess at the structure, which DFT may not use (62 atoms): 37 s on 4 vCPUs (AMD EPYC).", "r²SCAN+rVV10 single point, 16 runs: from 14 s (62 atoms, 36 k-points, light settings) to 54 s (62 atoms, 36 k-points, spin-polarised, light settings) on 16 vCPUs (AMD EPYC), summing to 8.5 min.", "r²SCAN+rVV10 relaxation, 7 runs (spin-polarised): from 20 s (62 atoms, 16 k-points, 2 steps) to 1.8 min (124 atoms, 50 k-points, 2 steps) on 16 vCPUs (AMD EPYC), summing to 5.7 min.", "r²SCAN+rVV10 single point with band energies, 2 runs (124 atoms, 50 k-points, spin-polarised): 2.3 min (bands at 22 k-points) and 4.2 min (bands at 88 k-points) on 16 vCPUs (AMD EPYC).", "Together these used 5.6 vCPU-hours."]}}